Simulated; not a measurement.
{"series": "MoO2(CH3)I*, on the clean faces of conductors", "what_changes": "the face", "about": "These values are gathered from the members' own records, and the series may have further members that aren't given here. A pair of members is compared in the methods that have both. The methods disagree on it if two put it in opposite orders, each by more than any stated margin, and it's otherwise too close to tell if one is within that margin. Signs are counted likewise. A percentage is null where the mean size is within the margin. Agreement between methods doesn't show that they're right.", "quantities": [{"quantity": "the energy of Mo(solid) + CH4(g) + HI(g) + 2 H2O(g) → MoO2(CH3)I* + 3 H2(g), in eV", "methods_and_checks": ["Plane-wave PAW DFT. rev-vdW-DF2 made the structures and vibrations, from starts that learned potentials proposed, and r²SCAN+rVV10, optB88-vdW and RPBE are single points on those structures. optB88-vdW is close kin to rev-vdW-DF2, so their agreement shows little, and RPBE has no dispersion, so it binds large fragments too weakly. A star marks what is adsorbed. Each fragment is alone in its cell on a clean face, where a film that grows is crowded and rough. Energies are electronic, with no zero-point energy unless they say so. Against 9 binding energies of H, O and small molecules on Ru, Rh and Ir, derived from measurements, the mean absolute error was 0.33 eV (29% of the mean size) in rev-vdW-DF2, 0.49 (43%) in r²SCAN+rVV10, 0.33 (29%) in optB88-vdW and 0.29 (25%) in RPBE. In rev-vdW-DF2, all of them were too strong. RPBE's error is mostly that of NH₃ and two alkanes, which it binds too weakly or not at all. In rev-vdW-DF2, 7 differences between them of over 0.2 eV (0.61 on average) were 25% off, and 100% had the right sign. So rev-vdW-DF2 missed our pass mark (0.2 eV and 25%, with differences under 50% off and 85% right in sign). Trends between faces are barely tested. No measured case had a halogen, a precursor or a large ligand, or was on Mo or a compound. In all 26 whole reactions that were checked against tabulated enthalpies (of metal halides, carbonyls and RuO₄), all four methods put the way from the gaseous precursor to the film too far uphill, by a mean 1.6 to 1.9 eV a molecule (47% to 57% of the mean size). Their spread doesn't show this error, and how it's shared among the steps is unknown."], "members": [{"member": "Mo(110)", "rev-vdW-DF2": -4.2, "r²SCAN+rVV10": -4.56, "optB88-vdW": -4.36, "RPBE": -2.2}, {"member": "Mo(111)", "rev-vdW-DF2": -5.04, "r²SCAN+rVV10": -5.46, "optB88-vdW": -5.16, "RPBE": -3.25}, {"member": "Mo(321)", "note": "In DFT 3 of its 6 starts didn't stay whole, and the lowest of those became MoO2(CH3)* + I*, so this minimum may be a high and short-lived one, whose energy is no guide to how strongly the face binds it.", "rev-vdW-DF2": -5.25, "r²SCAN+rVV10": -5.65, "optB88-vdW": -5.43, "RPBE": -3.32}], "agreement": {"margin": 0.05, "all methods but RPBE": {"on_each_member's_sign": {"agree": 3, "disagree": 0}, "on_each_pair's_order": {"agree": 3, "disagree": 0}}, "all methods": {"on_each_member's_sign": {"agree": 3, "disagree": 0}, "on_each_pair's_order": {"agree": 3, "disagree": 0}}, "r²SCAN+rVV10 against rev-vdW-DF2": {"on_each_member's_sign": {"agree": 3, "disagree": 0}, "on_each_pair's_order": {"agree": 3, "disagree": 0}, "mean_difference": -0.393, "mean_absolute_difference_as_percent_of_the_mean_size": 8.1, "mean_absolute_difference_in_changes_between_members_as_percent_of_their_mean_size": 5.7}, "optB88-vdW against rev-vdW-DF2": {"on_each_member's_sign": {"agree": 3, "disagree": 0}, "on_each_pair's_order": {"agree": 3, "disagree": 0}, "mean_difference": -0.153, "mean_absolute_difference_as_percent_of_the_mean_size": 3.2, "mean_absolute_difference_in_changes_between_members_as_percent_of_their_mean_size": 5.7}, "RPBE against rev-vdW-DF2": {"on_each_member's_sign": {"agree": 3, "disagree": 0}, "on_each_pair's_order": {"agree": 3, "disagree": 0}, "mean_difference": 1.91, "mean_absolute_difference_as_percent_of_the_mean_size": 39.5, "mean_absolute_difference_in_changes_between_members_as_percent_of_their_mean_size": 20.0}}}]}